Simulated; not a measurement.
{"formula": "NaFeTiS3", "space_group": "P2_1/m", "property": "band gap", "method": {"name": "HSE06, without phonons or spin–orbit coupling", "program": "dft", "known_error": "In our tests on 44 magnetic insulators of 3d metals, HSE06 missed the measured gap, mostly an edge of absorption, by 0.7 eV on average, and was usually too wide."}, "notes": ["Whether the gap is direct is judged in the zone of the magnetic cell, which is twice as large as the crystal's primitive cell and folds its bands.", "HSE06 can open a false gap in a magnetic chalcogenide, pnictide or intermetallic compound of V, Cr, Fe, Co or Ni that is really a metal, or make a real gap far too wide: in one of our tests three times the measured one.", "The remaining notes are on the crystal's structure and ground state.", "r²SCAN's large moments can open a gap in a chalcogenide or pnictide of Fe, Co or Ni that is really a metal, as FeSe is, though a real gap may also be over twice as wide.", "r²SCAN can choose the wrong magnetic order, or give one to a crystal that really has none.", "r²SCAN puts the magnetic metals Cr, Fe and Co too low in energy beside many of their compounds, so this crystal's energy above the hull may be too high."], "structure": {"cell": {"a": 7.625, "b": 3.559, "c": 8.915, "beta": 109.84}, "sites": [["Na", "2e", 0.224, 0.25, 0.2344], ["Fe", "2e", 0.0922, 0.25, 0.6148], ["Ti", "2e", 0.6891, 0.25, 0.159], ["S", "2e", 0.1008, 0.25, 0.8681], ["S", "2e", 0.5449, 0.25, 0.8585], ["S", "2e", 0.7731, 0.25, 0.4667]], "relaxed_in": "r²SCAN", "starting_structure": "a calculated one from the Alexandria database"}, "values": {"band_gap_eV": 0.94, "gap_type": "direct", "least_direct_gap_eV": 0.94}, "ground_state": {"method": "r²SCAN", "program": "dft", "energy_above_hull_meV_per_atom": 10, "band_gap_eV": 0.15, "magnetic_order": "antiferromagnetic"}, "run_times": {"this_property": ["HSE06 single point with band energies, 2 runs (24 atoms, 18 k-points, spin-polarised): 46 s (bands at 8 k-points) and 2.3 min (bands at 5 k-points) on 16 vCPUs.", "PBEsol+U single point (24 atoms, 8 k-points, spin-polarised): 51 s on 4 vCPUs (Intel Xeon).", "HSE06 single point (24 atoms, 18 k-points, spin-polarised): 64 s on 16 vCPUs (Intel Xeon).", "Together these used 69 vCPU-minutes."]}}